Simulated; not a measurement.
{"fragment": "N(CH3)2", "formula": "C2H6N", "face": "Mo(110)", "about": "Part of a network of reactions for the thermal atomic layer deposition of Mo on itself. The slab was cut from the crystal at rev-vdW-DF2's lattice (a = 3.149 Å), and is 6.7 Å thick, with its lowest 50% of atoms held. In rev-vdW-DF2's tests of this slab with Cl, CO and an adatom, a finer k-mesh than the energies' moved an energy of adsorption by up to 0.03 eV (1.5%), a wider cell (where the site was the same) by 0.02 eV (0.8%), and more held layers by 0.02 eV (0.9%), where the percentages are of those energies' mean size. ", "method": "Plane-wave PAW DFT. rev-vdW-DF2 made the structures and vibrations, from starts that learned potentials proposed, and r²SCAN+rVV10, optB88-vdW and RPBE are single points on those structures. optB88-vdW is close kin to rev-vdW-DF2, so their agreement shows little, and RPBE has no dispersion, so it binds large fragments too weakly. A star marks what is adsorbed. Each fragment is alone in its cell on a clean face, where a film that grows is crowded and rough. Energies are electronic, with no zero-point energy unless they say so. The slab is Mo64, with its lowest 32 atoms held, in a cell of 1.12 nm² by 22.5 Å, with a dipole correction. Its k-mesh is 2×2 shifted for structures and 3×3 for energies, which are extrapolated from a Gaussian smearing of 0.2 eV. Each energy had a search for lower electronic states. rev-vdW-DF2's also tested for a magnet, and the other methods have spin only where it found one. Free molecules and solids were relaxed in rev-vdW-DF2 too, in cells and meshes of their own, and each method has one cutoff for them and the slab. Atoms count as bonded within 1.22 times the sum of their covalent radii plus 0.1 Å, and hollows of different stacking aren't told apart. Wavenumbers are with the slab held still, so by the reduced mass the stretch of a bond to one of its atoms is too low, by up to about half where that atom is much the lighter.", "search": "The learned potential PET-MAD relaxed 48 starts, which were made by docking it at random sites. It then tried 32 changes to the lowest. Another learned potential relaxed 96 more starts. DFT relaxed 3 of the proposed structures.", "known_errors": ["Against 9 binding energies of H, O and small molecules on Ru, Rh and Ir, derived from measurements, the mean absolute error was 0.33 eV (29% of the mean size) in rev-vdW-DF2, 0.49 (43%) in r²SCAN+rVV10, 0.33 (29%) in optB88-vdW and 0.29 (25%) in RPBE. In rev-vdW-DF2, all of them were too strong. RPBE's error is mostly that of NH₃ and two alkanes, which it binds too weakly or not at all. In rev-vdW-DF2, 7 differences between them of over 0.2 eV (0.61 on average) were 25% off, and 100% had the right sign. So rev-vdW-DF2 missed our pass mark (0.2 eV and 25%, with differences under 50% off and 85% right in sign). Trends between faces are barely tested. No measured case had a halogen, a precursor or a large ligand, or was on Mo or a compound.", "A random 75 early fragments were searched again, about three times as hard and from another seed. In rev-vdW-DF2 that found a state over 0.1 eV lower (3% of a mean formation energy) in 6 of them, by at most 0.8 eV. The larger ones among them had had about 50 to 65 starts on PET-MAD, where later ones have 112."], "formation_energy_eV": {"reaction": "2 CH4(g) + NH3(g) → N(CH3)2* + 2.5 H2(g)", "rev-vdW-DF2": 0.54, "r²SCAN+rVV10": 0.66, "optB88-vdW": 0.49, "RPBE": 1.81, "range": "1.32 eV, 151% of their mean size (0.17 eV without RPBE)", "signs": "agree"}, "in_rev-vdW-DF2": {"bonded": "N to 2 Mo", "bonds_to_the_slab_Å": {"N5–Mo(s)": [2.2, 2.2]}, "own_bonds_Å": {"C1–H2": 1.11, "C1–H3": 1.11, "C1–H4": 1.1, "C1–N5": 1.48, "N5–C6": 1.48, "C6–H7": 1.11, "C6–H8": 1.11, "C6–H9": 1.1}, "bader_charge_e": -0.52, "bader_charges_e": {"C1": 0.31, "H2": 0.01, "H3": -0.05, "H4": 0.01, "N5": -1.09, "C6": 0.31, "H7": -0.05, "H8": 0.01, "H9": 0.01}, "work_function_eV": {"clean": 4.84, "with_it": 4.25}, "d_band_centre_of_the_bonded_atoms_when_clean_eV": -0.21, "largest_move_of_a_slab_atom_Å": 0.11, "wavenumbers_cm-1": "84 124 146 186 208 277 284 380 499 887 993 1045 1073 1093 1158 1338 1352 1384 1412 1426 1437 2781 2786 2897 2901 2941 2945", "poses_and_their_eV_above_it_on_the_structures_mesh": [["N to 2 Mo", 0.0], ["H to 1 Mo (×2); N to 2 Mo", 0.43]], "structure_Å": "C1 0.00 0.00 2.72; H2 0.91 -0.06 3.35; H3 -0.03 -0.96 2.16; H4 -0.89 0.03 3.37; N5 0.04 1.18 1.83; C6 0.08 2.35 2.72; H7 0.12 3.31 2.16; H8 -0.83 2.41 3.35; H9 0.97 2.31 3.37; Mo(s) -1.32 1.23 0.10; Mo(s) 1.40 1.13 0.10"}, "run_times": ["a search for a fragment's poses with the learned potential PET-MAD (73 atoms): 129 s on 16 vCPUs (AMD EPYC).", "relaxations with a learned potential, and not DFT (73 atoms): 19 s on one shared H100.", "rev-vdW-DF2 relaxation of a slab, 4 runs (64 to 73 atoms): 29 to 116 s each on 16 vCPUs (AMD EPYC).", "rev-vdW-DF2 single point on a slab, with a search for lower electronic states, 3 runs (64 to 73 atoms): 19 to 352 s each on 16 vCPUs (AMD EPYC).", "r²SCAN+rVV10 single point on a slab, with a search for lower electronic states, 2 runs (64 to 73 atoms): 122 to 123 s each on 16 vCPUs (AMD EPYC).", "optB88-vdW single point on a slab, with a search for lower electronic states, 2 runs (64 to 73 atoms): 37 to 43 s each on 16 vCPUs (AMD EPYC).", "RPBE single point on a slab, with a search for lower electronic states, 2 runs (64 to 73 atoms): 32 to 35 s each on 16 vCPUs (AMD EPYC).", "rev-vdW-DF2 force constants of an adsorbate by finite differences in the DFT code, 2 runs (73 atoms): 304 to 391 s each on 16 vCPUs (AMD EPYC)."]}